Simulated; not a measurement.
{"formula": "Sc2IrGa", "space_group": "P4/mmm", "property": "phonon-limited electrical resistivity", "method": {"name": "An attempt at harmonic phonons and their coupling to the electrons by linear response in PBEsol, with spin–orbit coupling", "program": "dft", "known_error": "In our tests on 16 heavy metals it gave 0.6 to 1.3 times the measured resistivities, and typically 0.85 times."}, "notes": ["The second relaxation has no spin–orbit coupling.", "It's in PBEsol since we don't run r²SCAN's linear response with spin–orbit coupling."], "caution": "The crystal's structure or ground state is in some doubt; see the notes after the results.", "structure": {"cell": {"a": 3.264, "c": 6.613}, "sites": [["Sc", "2g", 0, 0, 0.2389], ["Ir", "1c", 0.5, 0.5, 0], ["Ga", "1d", 0.5, 0.5, 0.5]], "relaxed_in": "r²SCAN", "starting_structure": "a calculated one from the Open Quantum Materials Database"}, "values": {"resistivity_300K_microohm_cm": null}, "ground_state": {"method": "r²SCAN", "program": "dft", "energy_above_hull_meV_per_atom": 15, "magnetic_order": "none"}, "notes_on_the_results": {"notes": ["No value is given. In PBEsol it has an imaginary harmonic phonon, of 3.3i meV at q = (0.5, 0, 0) in the reciprocal axes of the cell that is given. The crystal may distort, or be held by its atoms' own motion, or the functional may be wrong. A mode this small can also come from too few k-points. In that phonon, Ir has 41% of the atoms' mean square displacement, Ga 39% and Sc 20%. That displacement is 80% along c and 20% in the plane of a and b. Of the mean square motion between Ir and its nearest neighbours (Sc), 6% is along the bonds and the rest across them. There were 2 runs, in which the phonons' mesh, the k-points and the Fermi surface's mesh stood for supercells of the following widths. At 12, 35 and 117 Å, some phonons came out imaginary between the calculated wavevectors. At 13, 39 and 117 Å, a calculated phonon was imaginary, at 3.3i meV. For the linear response, the crystal was first relaxed again in PBEsol, where its volume is 2.4% smaller.", "The remaining notes are on the crystal's structure and ground state.", "Learned potentials relaxed some other structures of this formula and put them higher, and DFT didn't calculate them, so one may still be lower."]}, "run_times": {"this_property": ["PBEsol single point (4 atoms, 128 k-points): 5 s on 4 vCPUs (Intel Xeon).", "PBEsol relaxation, 2 runs (4 atoms, 5 steps): 11 s (512 k-points) and 21 s (2,800 k-points) on 4 vCPUs (Intel Xeon).", "PBEsol+SOC DFPT electron–phonon coupling with its ground state, Boltzmann resistivity and Eliashberg equations, completed despite an imaginary phonon (4 atoms, 486 k-points, 18-point q-mesh, 18,000-point fine k- and q-mesh): 84 min on 60 vCPUs (Intel Xeon).", "PBEsol+SOC DFPT electron–phonon coupling with its ground state, Boltzmann resistivity and Eliashberg equations, stopped early after an imaginary phonon (4 atoms, 864 k-points, 32-point q-mesh): 3.6 min on 60 vCPUs (Intel Xeon).", "Together these used 88 vCPU-hours."]}}